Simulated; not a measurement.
{"formula": "ScRhPtCu", "space_group": "Pmmm", "property": "Bader charges", "method": {"name": "r²SCAN, with Bader's analysis of the density", "program": "our DFT code", "known_error": "In our tests on over 100 crystals, our DFT code's and VASP's mean charges of an element differed by 0.01 e in the median, and by about 0.3 e at most, in perchlorates, where our DFT code's match a calculation with all the electrons."}, "notes": ["A Bader charge is not an oxidation state: in a salt it's usually smaller, and in an alloy it also counts how the atoms share the space.", "Our own script averages the atoms' charges, and gives any maximum of the density on a bond between two like atoms of a non-metal or metalloid to those atoms.", "Electrons between the atoms, as in an electride, count as an atom's unless the density has a maximum there.", "The values leave out spin–orbit coupling."], "values": {"mean_charges_e": {"Sc": 1.63, "Rh": -0.64, "Pt": -1.02, "Cu": 0.03}, "mean_basin_volumes_Å3": {"Sc": 9.3, "Rh": 17.4, "Pt": 19.9, "Cu": 12.1}}, "structure": {"cell": {"a": 3.683, "b": 3.921, "c": 4.069}, "sites": [["Sc", "1a", 0, 0, 0], ["Rh", "1f", 0.5, 0.5, 0], ["Pt", "1d", 0.5, 0, 0.5], ["Cu", "1g", 0, 0.5, 0.5]], "relaxed_in": "r²SCAN", "starting_structure": "a calculated one from the Alexandria database"}, "ground_state": {"method": "r²SCAN", "program": "our DFT code", "energy_above_hull_meV_per_atom": 0, "magnetic_order": "none"}, "run_times": {"this_property": ["Our DFT code, r²SCAN single point with Bader charges (4 atoms, 3,432 k-points): 35 s on 4 vCPUs (AMD EPYC)."]}}